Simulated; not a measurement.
{"formula": "MnGa2O4", "space_group": "Fd-3m", "property": "orbital make-up of the electronic states", "method": {"name": "r²SCAN+U (U = 1.7 eV on Mn), with Löwdin's projections of the states", "program": "our DFT code", "known_error": "In our tests on eleven compounds of Cr to Ni, VASP's U, which acts on other orbitals than our DFT code's, gave the d states 1 to 9 points more of the valence edge, in one made the lowest empty state another band's, and moved the d states' centre up by up to 0.4 eV and the anion's p down by up to 0.6 in the five where those were compared, while another choice of orbitals often changes a share by 10 to 60% of itself."}, "notes": ["Our DFT code projects the states on free atoms' orbitals, made orthogonal by Löwdin's method, and our own script averages over energy, so counts and shares are approximate.", "A shell's centre is the mean energy of the middle 80% of its filled states, over all its element's atoms, and its marks are the means around their 10% and 90% points. Its count includes its share of the bonds, so a formally empty shell has one too.", "What a shell has below the lowest energy that is counted, as in the 2s bands of N, O and F, is left out, so its count can be short.", "Energies are from the valence-band top, and states are counted down to −12 eV, or −17 for Ga 4s. A shell may have gaps between its marks, so its centre is a mean and needn't be a level. Weight in a distant band can pull a mark far out, and the centre too.", "The U lowers the filled states of the shell that it acts on and raises the empty ones, so these figures depend on its size.", "The shares of the highest filled and the lowest empty state are means over any states that are degenerate with them. Those within 0.3 eV can differ, since a flatter band nearby can outweigh that state.", "The remaining notes are on the crystal's structure and ground state.", "In our tests on oxides of divalent Mn or Ni, the gap in r²SCAN with a U was mostly too narrow, by up to 1.8 eV.", "r²SCAN+U can choose the wrong magnetic order, or give one to a crystal that really has none."], "caution": "Some of these results are doubtful; see the notes after them.", "values": {"filled_shells": {"Mn 3d": {"electrons_per_atom": 5.2, "centre_eV": -1.92, "lower_mark_eV": -4.5, "upper_mark_eV": -0.1}, "Ga 4s": {"electrons_per_atom": 0.5, "centre_eV": -6.44, "lower_mark_eV": -6.9, "upper_mark_eV": -4.2}, "Ga 4p": {"electrons_per_atom": 0.7, "centre_eV": -4.4, "lower_mark_eV": -5.9, "upper_mark_eV": -2.4}, "O 2p": {"electrons_per_atom": 5.0, "centre_eV": -3.46, "lower_mark_eV": -6.3, "upper_mark_eV": -1.3}}, "shares_within_0.3_eV_of_the_valence_band_top_percent": {"Mn 3d": 48, "O 2p": 48, "the rest": 3}, "shares_within_0.3_eV_of_the_conduction_band_bottom_percent": {"Ga 4s": 29, "O 2p": 4, "Ga 4p": 2, "the rest": 64}, "shares_of_the_highest_filled_state_percent": {"O 2p": 50, "Mn 3d": 46, "Ga 4s": 1, "the rest": 3}, "shares_of_the_lowest_empty_state_percent": {"Ga 4s": 31, "O 2p": 1, "the rest": 68}}, "structure": {"origin_choice": 2, "cell": {"a": 8.454}, "sites": [["Mn", "8a", 0.125, 0.125, 0.125], ["Ga", "16d", 0.5, 0.5, 0.5], ["O", "32e", 0.2642, 0.2642, 0.2642]], "relaxed_in": "r²SCAN+U (U = 1.7 eV on Mn)", "starting_structure": "a calculated one from the Open Quantum Materials Database"}, "ground_state": {"method": "r²SCAN+U", "program": "our DFT code", "energy_above_hull_meV_per_atom": 0, "magnetic_order": "antiferromagnetic"}, "notes_on_the_results": {"notes": ["The rest of the states lies in shells that aren't named, such as most elements' outer s, or in no orbital, as between the atoms. At the conduction-band bottom it is so large that the named shells are a poor description. Most metals' empty p shells aren't projected on, so their neighbours' counts and shares take in part of that weight."]}, "run_times": {"this_property": ["Our DFT code, r²SCAN+U single point with density of states (14 atoms, 5×5×5 k-mesh, 12×12×12 k-mesh for the density of states, spin-polarised): 12 s on 16 vCPUs (AMD EPYC)."]}}